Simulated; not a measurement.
{"step": "Ni(iPr-amd)2* → Ni(CH3CH(CH3)NC(CH2)NCH(CH3)CH3)(iPr-amd)* + H*", "covered_by": "CH3*, 6 in the cell, or 3.9 a nm²", "abbreviations": {"iPr-amd": "N,N'-diisopropylacetamidinate, C8H17N2"}, "face": "NiSi(111)", "about": "Part of a network of reactions for the thermal atomic layer deposition of NiSi on itself. The slab was cut from the crystal at rev-vdW-DF2's lattice (a = 5.156, b = 3.364, c = 5.600 Å), and is 8.2 Å thick, with its lowest 57% of atoms held and Ni and Si outermost. In rev-vdW-DF2 it had the lowest surface energy, by only 1 to 3%, of 39 endings of 9 low-index faces that aren't polar, each in its smallest cell, at chemical potentials midway between those of the film's equilibria with its two neighbouring solids. In rev-vdW-DF2's tests of this slab with Cl, CO and an adatom, a finer k-mesh than the energies' moved an energy of adsorption by up to 0.01 eV (0.8%), a wider cell (where the site was the same) by 0.009 eV (0.7%), and more held layers by 0.03 eV (2.3%), where the percentages are of those energies' mean size.", "method": "Plane-wave PAW DFT in our DFT code. rev-vdW-DF2 made the structures and vibrations, from starts that learned potentials proposed, and r²SCAN+rVV10, optB88-vdW and RPBE are single points on those structures. optB88-vdW is close kin to rev-vdW-DF2, so their agreement shows little. RPBE has no dispersion, so it binds large fragments too weakly, to the slab and to each other. A star marks what is adsorbed. Energies are electronic, with no zero-point energy unless they say so. PET-MAD ran with D3 dispersion. The slab is Ni56Si64, with its lowest 68 atoms held, in a cell of 1.54 nm² by 27.5 Å, with a dipole correction. Its k-mesh is 2×2 shifted for structures and 3×3 shifted for energies, which are extrapolated from a Gaussian smearing of 0.2 eV. Each energy had a search for lower electronic states. rev-vdW-DF2's also tested for a magnet, and the other methods have spin only where it found one. In a bond or a structure the slab's atoms are marked (s) and the layer's (l), and z is from the slab's highest atom under the layer alone. Atoms count as bonded within 1.22 times the sum of their covalent radii plus 0.1 Å, and hollows of different stacking aren't told apart. Wavenumbers are with the slab held still, so by the reduced mass the stretch of a bond to one of its atoms is too low, by up to about half where that atom is much the lighter. The layer is held still too, so the stretch of a heavy atom's bond to one of its light atoms can be several times too low. The layer's copies are spectators, and whatever the equation names is added to them. Every structure has that same count, which stay whole on the slab but are arranged anew, and its energy is taken against the layer alone, as its own search arranged it, which needn't be the lowest way. What is added can squeeze the spectators into the rest of a small cell, which can cost more than on a wide face at this coverage. Only a metal atom that is added, bare or in a complex, may bond to spectators, and not if one of its ligands is their like. Any other bond to one counts as another species, and so as another step. Whether such a layer would form, or last at a process's temperature, isn't tested here. Each reactant and product is at its lowest found, in a cell of its own with the whole layer. But Ni(iPr-amd)2* was sought by landing the free molecule, so a lower form may lie behind a barrier. A path may pass through such a form, and the values still count from the given one.", "the_layer_alone_in_rev-vdW-DF2": {"copies_by_their_bonds": {"C to 1 Si": 6}}, "search": "The learned potential PET-MAD began 18 scans and 40 guesses with the bonds half made, tried tops in 112 further arrangements of the spectators, and refined the lowest. A further search put DFT's top on the clean face among the spectators. DFT tried only the lowest few paths, and a lower one may exist. Moves between sites, of the spectators too, are taken to be faster than the step.", "known_errors": ["Against 15 barriers of small molecules on Ru, Rh, Ir and NiAl, derived from measurements (three are those of functionals that match molecular beams, one of them RPBE), the mean absolute error was 0.41 eV (46% of the mean size) in rev-vdW-DF2, 0.50 (55%) in r²SCAN+rVV10, 0.35 (39%) in optB88-vdW and 0.16 (18%) in RPBE. On average rev-vdW-DF2 put the 7 from the gas 0.56 eV (77%) too low, the 5 splittings on the surface 0.29 eV (31%) too low and the 3 recombinations 0.28 eV (22%) too high. In rev-vdW-DF2, 29 differences between them of over 0.2 eV (0.87 on average) were 58% off, and 86% had the right sign. So rev-vdW-DF2 missed our pass mark (0.2 eV and 25%, with differences under 50% off and 85% right in sign). RPBE met it. Trends between faces are barely tested. No measured case had a halogen, a precursor or a large ligand, or was on Mo or a silicide.", "In all 26 whole reactions that were checked against tabulated enthalpies (of metal halides, carbonyls and RuO₄), all four methods put the way from the gaseous precursor to the film too far uphill, by a mean 1.6 to 1.9 eV a molecule (47% to 57% of the mean size). Their spread doesn't show this error, and how it's shared among the steps is unknown.", "That check is of clean faces. Among spectators only two values were checked, water's binding among O on Ru and CO's barrier to burning among O on Rh (with 0.44 of a layer, against the measured 0.5), and the mean absolute error was 0.18 eV (20% of the mean size) in rev-vdW-DF2, 0.33 (37%) in r²SCAN+rVV10, 0.18 (21%) in optB88-vdW and 0.27 (30%) in RPBE. These are too few for a pass.", "A lower arrangement may exist. A fragment that is no step's reactant has seldom had such a start.", "Of 161 random states and tops on covered faces, a search twice as long from another seed found one lower by over 0.1 eV for 29 (18%), by 1.12 eV at most, and only a higher one for 25. It found one for 1 of the 2 that had none.", "In 14 random cases with no spin in the narrower cells, VASP's r²SCAN+rVV10 gave the saddles' heights over their two ends within 0.008 eV of this program's on average (1.0% of their mean size), and 0.04 eV at worst."], "outcome": "The top is a saddle that was converged on DFT's forces, with a negative curvature along its mode. DFT relaxations from its two sides gave the structures before and after it. Those could stop at 0.05 eV/Å, so either may be a shelf and no true minimum.", "top_above_the_reactants_eV": {"covered": {"rev-vdW-DF2": 1.48, "r²SCAN+rVV10": 1.27, "optB88-vdW": 1.63, "RPBE": 4.32, "range": "3.05 eV, 140% of their mean size (0.36 eV without RPBE)"}, "clean": {"rev-vdW-DF2": 1.15, "r²SCAN+rVV10": 1.2, "optB88-vdW": 1.21, "RPBE": 1.39}}, "top_above_the_free_molecule_eV": {"covered": {"rev-vdW-DF2": 0.4, "r²SCAN+rVV10": 0.1, "optB88-vdW": 0.11, "RPBE": 5.07, "range": "4.97 eV, 350% of their mean size (0.30 eV without RPBE)", "signs": "agree"}, "clean": {"rev-vdW-DF2": -2.42, "r²SCAN+rVV10": -2.68, "optB88-vdW": -2.59, "RPBE": 1.29}}, "rise_of_the_top_from_the_clean_face_eV": {"rev-vdW-DF2": 2.82, "r²SCAN+rVV10": 2.78, "optB88-vdW": 2.7, "RPBE": 3.78, "range": "1.08 eV, 36% of their mean size (0.12 eV without RPBE)", "signs": "agree"}, "rates": {"about": "By transition-state theory, at kT/h over the highest in free energy of the top and the two sides, with no tunnelling, diffusion or count of equivalent paths. Where two fragments meet, a constant is per site, and is to be multiplied by both coverages. The adsorbate's atoms vibrate harmonically on a rigid slab, with imaginary modes and those under 50 cm⁻¹ raised to that, which understates the entropy of what is loosely bound. They leave out the layer's own vibrations and the entropy of its arrangements. The products apart have no energy here, so no rise to them is counted.", "°C": [200, 300, 400], "forward": {"rev-vdW-DF2_zero_point_change_to_the_top_eV": -0.08, "rev-vdW-DF2_prefactor_over_the_top_at_300_°C_per_s": "1.0e+08", "log10_rate_constant_per_s": {"rev-vdW-DF2": [-6.8, -4.3, -2.6], "r²SCAN+rVV10": [-4.5, -2.4, -0.9], "optB88-vdW": [-8.4, -5.6, -3.7], "RPBE": [-37.1, -29.3, -23.8], "range": [32.6, 26.9, 22.9], "range_without_RPBE": [3.9, 3.2, 2.8]}}, "from_the_gas": {"about": "Of an ideal gas that is trapped at every collision, and then either leaves or takes this step, on 15 sites a nm². It assumes a free way to where the path begins, which may be a ready hole in the layer, so the real chance may be orders of magnitude lower.", "collisions_per_site_and_s_at_10_Pa": [4400.0, 4000.0, 3700.0], "log10_chance_per_collision_if_the_way_in_is_free": {"rev-vdW-DF2": [-14.9, -14.2, -13.7], "r²SCAN+rVV10": [-11.7, -11.6, -11.5], "optB88-vdW": [-11.8, -11.7, -11.5], "RPBE": [-64.7, -55.3, -48.7], "range": [53.0, 43.7, 37.2], "range_without_RPBE": [3.2, 2.6, 2.2]}}}, "in_rev-vdW-DF2": {"apart": {"Ni(iPr-amd)2*": "it lies clear of the slab"}, "along_the_path": {"before": {"eV_against_the_top_on_the_structures_mesh": -1.39, "parting_C29–H32_Å": 1.09, "bonded": "Ni to 1 Ni and 3 Si; N to 1 Si (×2)"}, "top": {"eV_against_the_top_on_the_structures_mesh": 0.0, "parting_C29–H32_Å": 1.77, "bonded": "Ni to 1 Ni and 3 Si; N to 1 Si (×2); H to 1 Si; N to 1 Ni"}, "after": {"eV_against_the_top_on_the_structures_mesh": -0.19, "parting_C29–H32_Å": 2.56, "bonded": "Ni to 1 Ni and 3 Si; N to 1 Si (×2); H to 1 Si; N to 1 Ni"}}, "at_the_top": {"bonds_to_the_slab_Å": {"Ni1–Si(s)": [2.19, 2.23, 2.68], "Ni1–Ni(s)": [2.43], "N7–Si(s)": [1.91], "H32–Si(s)": [1.66], "N34–Ni(s)": [2.28], "N45–Si(s)": [1.83]}, "own_bonds_Å": {"C2–C6": 1.51, "Ni1–N7": 2.04, "C6–N7": 1.44, "N7–C8": 1.51, "C8–C10": 1.53, "C8–C14": 1.52, "C6–N18": 1.27, "N18–C19": 1.47, "C19–C21": 1.53, "C19–C25": 1.53, "C29–C33": 1.39, "Ni1–N34": 2.0, "C33–N34": 1.36, "N34–C35": 1.49, "C35–C37": 1.54, "C35–C41": 1.51, "C33–N45": 1.41, "N45–C46": 1.5, "C46–C48": 1.54, "C46–C52": 1.54}, "bader_charge_e": -1.93, "bader_charges_e": {"Ni1": 0.05, "C2": 0.01, "C6": 1.0, "N7": -1.27, "C8": 0.3, "C10": 0.02, "C14": 0.01, "N18": -1.13, "C19": 0.35, "C21": 0.02, "C25": 0.03, "C29": -0.08, "C33": 0.78, "N34": -1.06, "C35": 0.33, "C37": 0.01, "C41": -0.0, "N45": -1.35, "C46": 0.33, "C48": 0.01, "C52": 0.01}, "work_function_eV": {"the_layer_alone": 4.24, "with_it": 3.39}, "wavenumbers_cm-1": "643i 61 73 79 90 98 109 116 119 123 127 139 140 151 154 156 163 174 182 187 199 211 220 229 241 244 248 255 260 264 274 288 306 324 325 339 346 357 367 384 400 418 422 438 443 447 482 496 503 560 580 594 603 635 686 700 756 791 812 819 856 862 867 892 897 907 910 912 921 928 930 937 942 948 951 979 990 1015 1031 1086 1092 1103 1107 1108 1117 1118 1120 1128 1133 1145 1157 1174 1184 1275 1289 1300 1304 1321 1323 1337 1338 1340 1346 1348 1357 1359 1362 1365 1367 1371 1380 1389 1411 1414 1417 1419 1423 1429 1434 1437 1439 1442 1444 1447 1453 1454 1457 1459 1462 1464 1500 1651 2894 2910 2915 2923 2938 2940 2944 2947 2950 2952 2954 2970 2977 2993 2994 3002 3007 3007 3010 3014 3017 3020 3023 3029 3044 3046 3053 3057 3058 3065 3093 3115 3211", "to_the_nearest_spectators_Å": ["H44–H(l) 1.94", "H15–H(l) 2.00", "H5–H(l) 2.05"], "structure_Å": "Ni1 0.00 0.00 1.25; C2 -2.52 2.36 3.95; H3 -1.94 2.59 4.86; H4 -3.55 2.14 4.25; H5 -2.52 3.25 3.32; C6 -1.90 1.19 3.22; N7 -0.79 1.52 2.35; C8 0.33 2.19 3.10; H9 1.17 2.08 2.40; C10 0.69 1.42 4.37; H11 1.59 1.86 4.83; H12 0.88 0.37 4.16; H13 -0.11 1.48 5.13; C14 0.16 3.68 3.35; H15 -0.24 4.15 2.44; H16 -0.47 3.93 4.20; H17 1.15 4.13 3.54; N18 -2.22 -0.04 3.33; C19 -3.21 -0.56 4.28; H20 -3.14 -1.65 4.16; C21 -4.66 -0.19 3.96; H22 -4.85 -0.22 2.88; H23 -5.34 -0.92 4.44; H24 -4.94 0.81 4.33; C25 -2.85 -0.28 5.75; H26 -1.81 -0.54 5.95; H27 -3.49 -0.89 6.40; H28 -3.00 0.78 6.02; C29 3.28 -1.97 2.90; H30 4.27 -1.63 3.15; H31 2.99 -2.92 3.34; H32 3.54 -2.45 1.22; C33 2.31 -1.08 2.43; N34 1.03 -1.45 2.18; C35 0.56 -2.63 2.97; H36 1.21 -3.49 2.73; C37 0.63 -2.35 4.49; H38 1.61 -1.99 4.82; H39 0.38 -3.27 5.04; H40 -0.12 -1.59 4.75; C41 -0.87 -2.98 2.65; H42 -1.00 -3.31 1.61; H43 -1.21 -3.79 3.31; H44 -1.48 -2.09 2.82; N45 2.69 0.18 1.91; C46 3.68 0.90 2.77; H47 3.40 0.59 3.79; C48 5.17 0.53 2.61; H49 5.68 1.21 1.91; H50 5.65 0.64 3.59; H51 5.34 -0.47 2.22; C52 3.56 2.43 2.72; H53 2.77 2.82 3.38; H54 4.51 2.88 3.05; H55 3.36 2.79 1.70; Si(s) -0.90 1.90 0.49; Si(s) -1.09 -0.86 -0.44; Ni(s) 1.03 -1.75 -0.08; Si(s) 2.41 0.15 0.09; Si(s) 3.40 -2.27 -0.42; H(l) -3.16 -1.78 1.89; H(l) -0.22 6.14 2.19; H(l) -2.20 5.02 2.32"}}, "notes": ["Ni(iPr-amd)2* is bound differently on the clean face (Ni to 2 Ni and 3 Si; N to 1 Si (×2)), so the two faces' values are of unlike states.", "In RPBE the reactant lies above the free molecule at this structure, so barriers and rates from that state mean little there."], "doubts": ["Some of these results are doubtful; see the notes after them."], "notes_on_the_results": {"doubts": ["In rev-vdW-DF2 1 of 4 starts of Ni(iPr-amd)2* didn't stay as they were. The lowest of those became Ni(iPr-amd)* + iPr-amd*, 0.28 eV below the given state, which may be short-lived.", "The top, with the layer, moves an atom of the slab by about 0.95 Å, so it doesn't simply lie on the face as that was cut."]}, "run_times": ["a search for a fragment's layers with the learned potential PET-MAD (200 atoms): 7,613 s on 16 vCPUs (AMD EPYC).", "anneals by molecular dynamics, and relaxations with a learned potential, and not DFT (144 atoms): 77 s on one shared H100.", "relaxations with a learned potential, and not DFT (144 atoms): 1 s on one shared H100.", "rev-vdW-DF2 relaxation of a slab in our DFT code, 5 runs (144 atoms): 240 to 628 s each on 16 vCPUs (AMD EPYC, Intel Xeon).", "rev-vdW-DF2 single point on a slab in our DFT code, with a search for lower electronic states, 3 runs (144 to 199 atoms): 77 to 752 s each on 16 vCPUs (AMD EPYC, Intel Xeon).", "a search for a fragment's poses with the learned potential PET-MAD (175 atoms): 8,866 s on 16 vCPUs (Intel Xeon).", "a search for a step's saddles with the learned potential PET-MAD, 3 runs (175 to 199 atoms): 1,327 to 5,313 s each on 16 vCPUs (AMD EPYC).", "a search for a fragment's poses among spectators with the learned potential PET-MAD (199 atoms): 3,653 s on 16 vCPUs (Intel Xeon).", "rev-vdW-DF2 search for a saddle and its ends in our DFT code, with the learned potential PET-MAD choosing the steps (199 atoms): 1,822 s on 16 vCPUs (Intel Xeon).", "a run of our DFT code that needed more memory (144 atoms): 935 s on 16 vCPUs (Intel Xeon).", "rev-vdW-DF2 single point on a slab in our DFT code, with a search for lower electronic states (144 atoms): 274 s on 32 vCPUs (AMD EPYC).", "r²SCAN+rVV10 single point on a slab in our DFT code, with a search for lower electronic states, 2 runs (144 to 199 atoms): 590 to 916 s each on 16 vCPUs (Intel Xeon).", "optB88-vdW single point on a slab in our DFT code, with a search for lower electronic states, 2 runs (144 to 199 atoms): 148 to 161 s each on 16 vCPUs (AMD EPYC, Intel Xeon).", "RPBE single point on a slab in our DFT code, with a search for lower electronic states, 2 runs (144 to 199 atoms): 119 to 171 s each on 16 vCPUs (AMD EPYC, Intel Xeon).", "rev-vdW-DF2 force constants of an adsorbate by finite differences in our DFT code, 10 runs (199 atoms): 939 to 2,838 s each on 16 vCPUs (AMD EPYC, Intel Xeon)."]}